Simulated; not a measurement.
{"formula": "Rb4Cd3F10", "space_group": "I4/mmm", "property": "electric field gradients and quadrupole couplings", "method": {"name": "r²SCAN", "program": "dft", "known_error": "In our tests on 74 crystals, 83 quadrupole couplings of various elements lay typically 10% from the measured ones, and within 25% four times in five, though small ones can be far off."}, "notes": ["The gradients are for atoms at rest. Vzz is the tensor's principal value of largest size. A coupling is the size of eQVzz/h, for the isotope's tabulated quadrupole moment Q (Stone, IAEA, INDC(NDS)-0833, 2021). A site's number counts its element's sites in the structure's order.", "The remaining notes are on the crystal's structure and ground state.", "The gap of a halide in r²SCAN is typically 25 to 35% too narrow, by our tests."], "structure": {"cell": {"a": 4.416, "c": 31.458}, "sites": [["Rb", "4e", 0, 0, 0.2973], ["Rb", "4e", 0, 0, 0.4308], ["Cd", "2a", 0, 0, 0], ["Cd", "4e", 0, 0, 0.1407], ["F", "4c", 0, 0.5, 0], ["F", "4e", 0, 0, 0.0702], ["F", "4e", 0, 0, 0.2106], ["F", "8g", 0, 0.5, 0.1389]], "relaxed_in": "r²SCAN", "starting_structure": "a calculated one from the Alexandria database"}, "values": {"sites": {"Rb1": {"Vzz_1e21_V_per_m2": -3.14, "asymmetry": 0.0, "Vzz_axis": "along c (towards a neighbouring F)", "isotope": "87Rb", "quadrupole_coupling_size_MHz": 10.1, "highest_NQR_line_MHz": 5.06}, "Rb2": {"Vzz_1e21_V_per_m2": 0.37, "asymmetry": 0.0, "Vzz_axis": "along c", "isotope": "87Rb", "quadrupole_coupling_size_MHz": 1.21, "highest_NQR_line_MHz": 0.603}, "Cd1": {"Vzz_1e21_V_per_m2": -0.24, "asymmetry": 0.0}, "Cd2": {"Vzz_1e21_V_per_m2": -1.74, "asymmetry": 0.0}, "F1": {"Vzz_1e21_V_per_m2": 7.89, "asymmetry": 0.02}, "F2": {"Vzz_1e21_V_per_m2": 7.94, "asymmetry": 0.0}, "F3": {"Vzz_1e21_V_per_m2": 4.32, "asymmetry": 0.0}, "F4": {"Vzz_1e21_V_per_m2": 7.67, "asymmetry": 0.04}}}, "ground_state": {"method": "r²SCAN", "program": "dft", "energy_above_hull_meV_per_atom": 0, "magnetic_order": "none"}, "run_times": {"this_property": ["r²SCAN single point with electric field gradients (17 atoms, 144 k-points): 17 s on 4 vCPUs (Intel Xeon)."]}}